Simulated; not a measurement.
{"formula": "CaAg8Te6", "space_group": "R-3", "property": "orbital make-up of the electronic states", "method": {"name": "r²SCAN+rVV10, with Löwdin's projections of the states", "program": "our DFT code", "known_error": "In our tests on 61 crystals, our DFT code and VASP agreed within 0.05 eV on a centre and 1 point on a share nine times in ten, but another choice of orbitals often changes a share by 10 to 60% of itself, and typically moves a centre by 0.1 eV, or by 0.3 for an early metal's d and 0.7 for a metal's p."}, "notes": ["Our DFT code projects the states on free atoms' orbitals, made orthogonal by Löwdin's method, and our own script averages over energy, so counts and shares are approximate.", "A shell's centre is the mean energy of the middle 80% of its filled states, over all its element's atoms, and its marks are the means around their 10% and 90% points. Its count includes its share of the bonds, so a formally empty shell has one too.", "Energies are from the Fermi level, and states are counted down to −12 eV, or −17 for Te 5s and Te 5p. A shell may have gaps between its marks, so its centre is a mean and needn't be a level. Weight in a distant band can pull a mark far out, and the centre too.", "Densities of states are of both spins, and are converged to about 5%, except beside narrow peaks and in dips. Those at the Fermi level are averaged over about 0.1 eV, so beside a steep edge they take in its tail.", "The rest of the states lies in shells that aren't named, such as most elements' outer s, or in no orbital, as between the atoms. Most metals' empty p shells aren't projected on, so their neighbours' counts and shares take in part of that weight.", "The empty d shell of Ca is projected on for the shares, and not for the counts.", "The d shell of Ca is wide enough to take in part of the neighbours' states, so its weight at the Fermi level can be too high.", "These states are calculated without spin–orbit coupling, which would split Te 5p."], "structure": {"cell": {"a": 7.667, "c": 22.385}, "sites": [["Ag", "6c", 0, 0, 0.4342], ["Ag", "18f", 0.0296, 0.2585, 0.1387], ["Ca", "3a", 0, 0, 0], ["Te", "18f", 0.0002, 0.2992, 0.2632]], "relaxed_in": "r²SCAN+rVV10", "starting_structure": "a calculated one from the Alexandria database"}, "values": {"filled_shells": {"Ag 4d": {"electrons_per_atom": 9.9, "centre_eV": -4.24, "lower_mark_eV": -5.2, "upper_mark_eV": -2.9}, "Te 5s": {"electrons_per_atom": 1.9, "centre_eV": -10.95, "lower_mark_eV": -11.5, "upper_mark_eV": -6.8}, "Te 5p": {"electrons_per_atom": 4.7, "centre_eV": -2.28, "lower_mark_eV": -5.1, "upper_mark_eV": -0.4}}, "states_at_the_fermi_level_per_eV_per_atom": 0.5, "mean_states_per_eV_per_atom_in_ranges_from_the_fermi_level": {"−1.5 to 0 eV": 0.7, "−0.3 to 0 eV": 0.59, "0 to 0.3 eV": 0.35, "0 to 1.5 eV": 0.089}, "shares_at_the_fermi_level_percent": {"Te 5p": 77, "Ag 4d": 16, "Ca 3d": 2, "Te 5s": 1, "the rest": 5}, "states_at_the_fermi_level_per_eV_per_atom_of_its_element": {"Ag 4d": 0.15, "Ca 3d": 0.15, "Te 5s": 0.008, "Te 5p": 0.95}}, "ground_state": {"method": "r²SCAN+rVV10", "program": "our DFT code", "energy_above_hull_meV_per_atom": 60, "magnetic_order": "none"}, "notes_on_the_results": {"notes": ["Within 1.5 eV of the Fermi level the density of states, per eV and atom and averaged over about 0.1 eV, is highest (0.80) at −1.00 eV. It stays above half of that from −2.38 to +0.13 eV, which reaches beyond those 1.5 eV. Unaveraged, it is under 0.002, as in a gap or a very light band, from about +0.63 to +1.58 eV.", "The remaining notes are on the crystal's structure and ground state.", "The ground state's Fermi level lies about 0.6 eV below a gap of about 0.9 eV, with 2 holes between them for every 15 atoms."]}, "run_times": {"this_property": ["Our DFT code, r²SCAN+rVV10 single point with density of states, 2 runs (15 atoms, 6×6×6 k-mesh, 11×11×11 k-mesh for the density of states): 61 to 69 s each on 16 vCPUs (AMD EPYC).", "Of these, the runs added for the analysis of the shells (methods run: r²SCAN+rVV10) used 16 vCPU-minutes.", "Of these, the runs added for the analysis of the Fermi level (methods run: r²SCAN+rVV10) used 18 vCPU-minutes.", "A calculation may also rest on runs that weren't added for it."]}}